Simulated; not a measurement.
{"formula": "C13H8AgF3N2O3S2", "space_group": "P-1", "property": "point defect", "of": {"defect": "H vacancy", "site": ["H", "2i", 0.4743, 0.639, 0.5091]}, "method": {"name": "r²SCAN+rVV10 supercell at one k-point, searched from several starting structures in PBEsol, corrected for its size, and set against HSE06's band edges", "program": "VASP 6.6.1, with our DFT code for the band edges and the permittivity, and pydefect 0.10.1 for the correction"}, "notes": ["Charges from +3 to −1 were calculated, in a supercell of 128 atoms whose images lie 11.4 Å apart. There, at one mean-value k-point, away from Γ, VASP relaxed ten defect structures with PBEsol, and then, with r²SCAN+rVV10, the best at each charge that the defect held. A relaxation stops, often at its first step in the second functional, once it is predicted to gain under 4 meV more in the first or 8 meV in the second, and that gain is counted. One that runs out of steps may have up to 50 meV left. The size correction (after Kumagai and Oba) uses a static permittivity of 3.4 to 4.6 by axis. Of three sites it is on the one that is lowest at a charge of +1, by 1.34 and 1.42 eV in PBEsol. Its other charges were started only there, and on another site its levels may differ. Of the eight sites that H has, only three were calculated.", "The remaining notes are on the crystal's structure and ground state.", "r²SCAN+rVV10 puts Cu's and Ag's filled d levels too high, so such a compound's gap is typically 0.6 to 1.1 eV too narrow, and can close."], "caution": "Some of these results are doubtful; see the notes after them.", "structure": {"cell": {"a": 7.96, "b": 9.724, "c": 10.218, "alpha": 110.65, "beta": 100.42, "gamma": 97.08}, "sites": [["Ag", "2i", 0.2142, 0.3489, 0.3733], ["C", "2i", 0.0125, 0.9818, 0.1951], ["C", "2i", 0.0036, 0.7646, 0.3216], ["C", "2i", 0.1, 0.1565, 0.8742], ["C", "2i", 0.1054, 0.2633, 0.811], ["C", "2i", 0.1227, 0.0123, 0.3291], ["C", "2i", 0.1188, 0.9028, 0.3901], ["C", "2i", 0.2488, 0.5283, 0.1767], ["C", "2i", 0.3257, 0.6336, 0.1313], ["C", "2i", 0.3305, 0.1374, 0.5305], ["C", "2i", 0.3881, 0.7998, 0.833], ["C", "2i", 0.4377, 0.6383, 0.4013], ["C", "2i", 0.4667, 0.7437, 0.2255], ["C", "2i", 0.474, 0.2534, 0.6361], ["O", "2i", 0.1065, 0.6209, 0.8111], ["O", "2i", 0.113, 0.7081, 0.6149], ["O", "2i", 0.2898, 0.5266, 0.6436], ["N", "2i", 0.2407, 0.1446, 0.4125], ["N", "2i", 0.3042, 0.5306, 0.3096], ["H", "2i", 0.0147, 0.0667, 0.149], ["H", "2i", -0.0004, 0.682, 0.37], ["H", "2i", 0.1371, 0.4414, 0.1077], ["H", "2i", 0.187, 0.1818, 0.9781], ["H", "2i", 0.1964, 0.3701, 0.8654], ["H", "2i", 0.2735, 0.6295, 0.0243], ["H", "2i", 0.4743, 0.639, 0.5091], ["H", "2i", 0.4694, 0.1739, 0.8081], ["S", "2i", 0.2033, 0.6463, 0.7115], ["S", "2i", 0.2726, 0.9706, 0.5525], ["F", "2i", 0.3308, 0.9179, 0.9122], ["F", "2i", 0.4863, 0.7522, 0.9232], ["F", "2i", 0.4915, 0.8459, 0.7605]], "relaxed_in": "r²SCAN+rVV10", "starting_structure": "a measured one from the Crystallography Open Database"}, "values": {"host_band_gap_eV": 3.41, "stable_charges": [1, 0, -1], "transition_levels": [{"charges": "+1/0", "above_valence_band_eV": 0.52, "below_conduction_band_eV": 2.9}, {"charges": "0/-1", "above_valence_band_eV": 2.34, "below_conduction_band_eV": 1.07}], "formation_energy_with_fermi_level_at_valence_band_top_eV": {"+1": 1.15, "0": 1.67, "-1": 4.01}, "formation_energy_with_fermi_level_in_mid_gap_eV": 1.67, "growth_for_these_energies": {"chemical_potentials_from_elements_at_0_K_eV": {"H": -0.71}, "in_equilibrium_with": ["the phases into which the crystal would decompose, in its place", "elemental C", "H₂ gas at 1000 K and 1 bar", "solid CO₂ from the Materials Project", "solid C₃H₃O₃N₃ from the Materials Project"]}, "opposite_growth": {"chemical_potentials_from_elements_at_0_K_eV": {"H": -0.66}, "in_equilibrium_with": ["the phases into which the crystal would decompose, in its place", "elemental C", "solid CO₂ from the Materials Project", "solid C₃H₃O₃N₃ from the Materials Project", "solid NH₄HCO₃ from the Materials Project"], "adds_to_formation_energy_eV": 0.05}, "unpaired_electrons": {"+1": 0, "0": 1, "-1": 0}, "capture_of_a_carrier": {"charge_before": -1, "captures": "hole", "zero_phonon_line_eV": 2.34, "relaxation_energy_eV": 0.75, "mean_phonon_energy_meV": 63, "huang_rhys_factor": null, "classical_barrier_to_nonradiative_capture_eV": 0.85, "emission_peak_if_radiative_eV": 1.6, "emission_width_at_300_K_eV": 0.56}}, "ground_state": {"method": "r²SCAN+rVV10", "program": "our DFT code", "energy_above_hull_meV_per_atom": 294, "magnetic_order": "none"}, "notes_on_the_results": {"notes": ["Aligned by the mean electrostatic potential, HSE06's valence-band top lies 0.54 eV below r²SCAN+rVV10's, and its conduction-band bottom 0.39 eV above r²SCAN+rVV10's, whose gap is 2.48 eV with the supercell's settings. Unless it is said below, a deep level stays put while those edges move, so its depth changes by that edge's shift.", "At a charge of +1, one O atom nearby moves 1.0 Å towards the site, and then has 1 S at 1.48 Å, while 2 other O atoms move 0.5 to 0.6 Å. At a charge of 0, with one unpaired electron and 68% of the atoms' spin on one C and one Ag, its nearest C (at first 1.08 Å away) moves about 0.05 Å inwards. At a charge of −1, one Ag atom nearby moves 1.3 Å towards the site, and then has 1 C at 2.10 Å and 2 N at 2.19 to 2.52 Å.", "By these energies the crystal can't form from F₂, H₂, N₂ and O₂ at 1000 K and 1 bar (−1.09 eV for F, −0.71 eV for H, −1.03 eV for N and −1.10 eV for O), so, of the growths that its competing phases allow, the one that needs the least of those gases is taken, whether or not it is the best. These energies put the crystal 294 meV per atom above its competing phases of other formulas, so it is taken as level with them, which narrows the chemical potentials' range or fixes them.", "At a charge of −1 the defect can capture a hole from the valence-band top, which frees 2.34 eV. The atoms then move, by 10.4 amu^½ Å in mass-weighted distance, and give 0.75 eV to phonons, so the emission peaks at 1.60 eV. Of that relaxation, 0.14 eV is the correction for the cell's size, mostly for the ions' polarisation beyond it. The motion and its forces are only those within the cell. By the forces that set off that motion, the phonons' mean energy is 63 meV, and so the Huang–Rhys factor is 12. That makes the band 0.51 eV wide at half its height in the cold, and 0.56 eV at 300 K. The two states' parabolas cross 0.85 eV up, which is the classical barrier to capture without light. Any error in HSE06's gap passes into these energies. Stiff modes rule the phonons' mean energy, and far softer ones the atoms' motion, so that Huang–Rhys factor can't be trusted. The hole is taken from its band's edge, though by this method it first traps itself in this crystal, by 0.36 eV, which would lower the zero-phonon line by as much. In our tests in GaN, this method's emission peaks were 0.15 to 0.9 eV too low.", "No growth is in equilibrium with so unstable a crystal. Its own atoms' chemical potentials are on average 0.29 eV higher than those that are used, and one element's may be many times that, which would shift the formation energies, but not the levels.", "The level (+1/0) lies inside r²SCAN's own valence band, and would leave the gap if it moved with that edge to HSE06's. Only the nearest neighbours are listed, so longer bonds may be left out. HSE06 often makes so wide a gap too narrow, by a few tenths of an eV or, in the widest, by over 2 eV, so levels may lie further from one edge or both than is given, and one just inside the true gap may be missed. The edges' error also passes into the formation energies of charged states, and of those with a shallow or localised carrier.", "The remaining notes are on the crystal's structure and ground state.", "Its volume ends 6% smaller than in the measured structure from which it began. The calculation leaves out thermal and zero-point expansion."], "on_the_method": {"known_error": "This sort of defect wasn't checked systematically, but donors' levels deeper than 0.1 eV were 0.4 eV from measured ones on average, and anion vacancies' 0.6 eV; formation energies were 0.5 eV off for Schottky and Frenkel pairs, nearly all in halides, and a like calculation of neutral oxygen vacancies was 0.8 eV off."}}, "run_times": {"this_property": ["Our DFT code, r²SCAN single point, 2 runs (64 atoms): 12 s (18 k-points) and 35 s (80 k-points) on 16 vCPUs (AMD EPYC).", "Our DFT code, r²SCAN single point with band energies, 3 runs (64 atoms): from 25 s (36 k-points, bands at 4 k-points) to 35 s (18 k-points, bands at 65 k-points) on 16 vCPUs, summing to 86 s.", "Our DFT code, HSE06 single point with band energies (64 atoms, 12 k-points, bands at 2 k-points): 6.7 min on 32 vCPUs (Intel Xeon).", "Our DFT code, r²SCAN DFPT Γ-point phonons, permittivity and Born charges with their ground state (64 atoms, 36 k-points, further k-points of its own for the field's response): 3.7 min on 16 vCPUs (AMD EPYC).", "pydefect, finite-size charge corrections, 10 runs: 2 to 4 s each on 4 vCPUs, summing to 25 s.", "Its runs, timed or not, include those on the perfect crystal, and any on an element, but not those behind its hull of competing phases."]}}